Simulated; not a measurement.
{"formula": "Na3Ce2VSe6", "space_group": "C2/m", "property": "relaxed structure and formation energy", "method": {"name": "r²SCAN+rVV10", "program": "dft", "known_error": "On compounds with a large volume per atom in our tests, it missed measured formation enthalpies by 0.06 eV per atom and volumes by 1.7% on average. Its competing phases and elements may have used any of our builds. Put on one zero, their energies agreed within 0.13 meV per atom in nine of ten, but about one magnetic run in fifty ended in another state."}, "notes": ["A learned potential took the relaxation's first steps, and DFT finished it. No distortion of lower symmetry was looked for, except any that an order of spins or orbitals brings, so the crystal may be unstable against one.", "The hull is built from a list of measured and predicted phases of these elements, in the same method. Most of those were relaxed by a learned potential and then loosely by DFT, which in a few left the potential's cell as it was.", "In our tests the cohesive energies of 22 transition metals missed by 0.4 eV per atom on average, and a compound carries its elements' errors in proportion.", "The states at the Fermi level are averaged over about 0.1 eV.", "A label such as Na1 counts that element's sites, in the structure's order.", "The formation energy is relative to bcc Na, fcc Ce, bcc V and trigonal Se.", "Our list of phases has no other structure of this formula, so none was compared.", "r²SCAN leaves the 4f electron of trivalent Ce at the Fermi level, which can make an insulator a metal. A partly filled 4f shell has several states in r²SCAN, and a calculation can end in one that is up to 0.1 eV per atom above the lowest.", "Without a U, r²SCAN+rVV10 can turn an insulating sulfide or selenide with moments into a metal, as r²SCAN did GaV₄S₈ in our tests, though most such metals had no gap in HSE06 either.", "r²SCAN+rVV10 can give a metal moments that are too large, or that the real one lacks, and can choose the wrong order.", "The moment on Ce is the spin alone, without the orbital moment, which opposes the spin and is usually larger."], "caution": "Some of these results are doubtful; see the notes after them.", "values": {"formation_energy_eV_per_atom": -1.648, "energy_above_hull_meV_per_atom": 34, "cohesive_energy_eV_per_atom": 4.42, "band_gap_eV": 0.0, "states_at_fermi_level_per_eV_per_atom": 1.07, "unenhanced_sommerfeld_coefficient_mJ_per_K2_per_mol_of_atoms": 2.53, "density_g_per_cm3": 4.87, "volume_Å3_per_atom": 24.83, "magnetic_order": "ferromagnetic", "kind_of_order_is_decided_in_this_method": false, "net_moment_μB_per_formula_unit": 4.0, "dimensions_of_bonding": 3, "is_polar": false, "nearest_neighbours_Å": {"V–Se": 2.72, "Ce–Se": 2.9, "Na–Se": 2.94}, "neighbours": {"Na1": "6 Se (4 at 2.94 and 2 at 3.12 Å) [NaSe₆ octahedron, angles 81 to 99°]", "Na2": "6 Se (2 at 2.95, 2 at 2.98 and 2 at 3.09 Å) [NaSe₆ octahedron, angles 80 to 96°]", "Ce": "6 Se (2 at 2.90 and 4 at 2.91 Å) [CeSe₆ octahedron, angles 83 to 93°]", "V": "6 Se at 2.72 Å [VSe₆ octahedron]", "Se1": "1 V at 2.72 Å, 2 Ce at 2.90 Å and 3 Na (2 at 2.98 and 1 at 3.12 Å)", "Se2": "1 V at 2.72 Å, 2 Ce at 2.91 Å and 3 Na (1 at 2.94, 1 at 2.95 and 1 at 3.09 Å)"}, "lowest_mixture_of_other_formulas": [{"formula": "NaCeSe2", "space_group": "R-3m", "share_of_atoms": 0.667, "formation_energy_eV_per_atom": -1.948, "structure_is_from": "the Materials Project"}, {"formula": "NaVSe2", "space_group": "C2/m", "share_of_atoms": 0.333, "formation_energy_eV_per_atom": -1.148, "structure_is_by_analogy": true}], "energy_above_that_mixture_meV_per_atom": 34}, "structure": {"cell": {"a": 7.053, "b": 12.255, "c": 7.29, "beta": 108.98}, "sites": [["Na", "2a", 0, 0, 0], ["Na", "4g", 0, 0.3307, 0], ["Ce", "4h", 0, 0.1668, 0.5], ["V", "2d", 0, 0.5, 0.5], ["Se", "4i", 0.2634, 0, 0.7288], ["Se", "8j", 0.2334, 0.3437, 0.7311]], "relaxed_in": "r²SCAN+rVV10", "before_relaxation": {"source": "a calculated one from the Alexandria database", "space_group": "C2/m", "cell": {"a": 7.087, "b": 12.283, "c": 7.404, "beta": 108.74}, "sites": [["Na", "2a", 0, 0, 0], ["Na", "4g", 0, 0.3308, 0], ["Ce", "4h", 0, 0.1664, 0.5], ["V", "2d", 0, 0.5, 0.5], ["Se", "4i", 0.2657, 0, 0.7251], ["Se", "8j", 0.2308, 0.3447, 0.7268]]}}, "notes_on_the_results": {"notes": ["Through its 6 Se, each Na shares edges with 6 Na, 4 Ce and 2 V, and corners with 4 Ce and 2 V. Through its 6 Se, Ce shares edges with 6 Na, 3 Ce and 3 V, and corners with 6 Na. Through its 6 Se, V shares edges with 6 Na and 6 Ce, and corners with 6 Na.", "The magnetic order is undecided, since the lowest states are too close to rank with confidence.", "The magnetic order is in doubt, since the runs that ranked the orders may have filled the orbitals differently.", "Any gap is under 0.05 eV. Its Fermi level lies less than 0.1 eV below a gap of about 0.6 eV, with 1 hole between them for every 12 atoms."]}, "run_times": {"relaxation_and_ground_state": ["The learned potential PET-OMat, first guess at the structure, which DFT may not use (12 atoms): 9 s on 4 vCPUs (Intel Xeon).", "r²SCAN+rVV10 single point (12 atoms, 40 k-points, spin-polarised): 2.8 min on 4 vCPUs (Intel Xeon).", "r²SCAN+rVV10 single point, 11 runs (spin-polarised): from 24 s (12 atoms, 180 k-points, light settings) to 30 min (12 atoms, 288 k-points) on 16 vCPUs, summing to 46 min.", "r²SCAN+rVV10 single point, 2 runs (24 atoms, 144 k-points, spin-polarised): 7.8 to 19 min each on 32 vCPUs (Intel Xeon).", "r²SCAN+rVV10 relaxation (12 atoms, 135 k-points, spin-polarised, 5 steps): 16 s on 16 vCPUs (AMD EPYC).", "r²SCAN+rVV10 single point, 10 runs: from 14 s (12 atoms, 180 k-points, light settings) to 1.9 min (24 atoms, 90 k-points, spin-polarised, light settings) on 16 vCPUs, summing to 9.2 min.", "r²SCAN+rVV10 relaxation (24 atoms, 64 k-points, spin-polarised, 5 steps): 7.8 min on 16 vCPUs (Intel Xeon).", "r²SCAN+rVV10 relaxation, 2 runs (24 atoms, spin-polarised, 5 steps): 16 min (64 k-points) and 17 min (144 k-points) on 32 vCPUs.", "r²SCAN+rVV10 single point with band energies, 2 runs (12 atoms, 288 k-points, spin-polarised): 3.6 min (bands at 11 k-points) and 5.2 min (bands at 227 k-points) on 16 vCPUs (Intel Xeon).", "Together these used 51 vCPU-hours."]}}